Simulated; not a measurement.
{"formula": "Gd4Mo4O11", "space_group": "Pbam", "property": "surface energy and band edges", "of": {"face": "(1 0 0)", "termination": "half a plane of O, with half a plane of O at 0.40 Å, 2 O at 0.85 Å, Gd at 1.00 Å, 2 Mo at 1.47 Å, Gd at 1.71 Å, GdMo2 at 1.88 Å, Gd at 2.05 Å, 4 O at 2.52 Å, 2 O at 2.95 Å, 4 O at 3.38 Å, Gd at 3.84 Å, GdMo2 at 4.02 Å, Gd at 4.19 Å, 2 Mo at 4.43 Å, Gd at 4.90 Å, 2 O at 5.05 Å and 4 O at 5.47 Å beneath it as cut"}, "method": {"name": "r²SCAN+U (U = 2.7 eV on Mo) on a slab", "program": "dft"}, "notes": ["Those differ slightly, which adds to the error of any difference between the runs, and can by itself fail a check.", "The cut isn't flat, but goes round some atoms.", "The cut breaks 21.1 Gd–O (2.29 to 2.74 Å) bonds per nm², for the two new faces together.", "In the slab, the orbitals that have a U started from the crystal's own filling. The free atoms were slightly shaken. The outer ions' other fillings weren't searched, and one may lie lower.", "The remaining notes are on the crystal's structure and ground state.", "The gap in r²SCAN+U may be too narrow, but a U on Mo or W can also open a gap in a crystal that is really a metal.", "r²SCAN+U can choose the wrong magnetic order, or give one to a crystal that really has none."], "caution": "Some of these results are doubtful; see the notes after them.", "values": {"surface_energy_J_per_m2": null, "ionisation_energy_eV": null, "electron_affinity_eV": null}, "structure": {"cell": {"a": 10.895, "b": 16.175, "c": 5.854}, "sites": [["Gd", "4g", 0.0821, 0.0975, 0], ["Gd", "4g", 0.179, 0.7755, 0], ["Gd", "4h", 0.1026, 0.2365, 0.5], ["Gd", "4h", 0.1134, 0.9209, 0.5], ["Mo", "4g", 0.0988, 0.4278, 0], ["Mo", "4h", 0.0938, 0.4335, 0.5], ["Mo", "8i", 0.1363, 0.5877, 0.2513], ["O", "4e", 0, 0, 0.2533], ["O", "4g", 0.0463, 0.6578, 0], ["O", "4g", 0.2334, 0.5203, 0], ["O", "4h", 0.0415, 0.6559, 0.5], ["O", "4h", 0.2339, 0.521, 0.5], ["O", "8i", 0.0343, 0.8267, 0.2514], ["O", "8i", 0.1928, 0.3609, 0.259], ["O", "8i", 0.2292, 0.174, 0.2383]], "relaxed_in": "r²SCAN+U (U = 2.7 eV on Mo)", "starting_structure": "a measured one from the Crystallography Open Database", "slab": {"atoms": 76, "thickness_A": 10.9, "surface_cell": {"a": 5.85, "b": 16.18, "gamma": 90.0}}}, "ground_state": {"method": "r²SCAN+U", "program": "dft", "energy_above_hull_meV_per_atom": 112, "magnetic_order": "antiferromagnetic"}, "notes_on_the_results": {"notes": ["The slab, or the cell that it's set against, may not have kept the crystal's state of spins and orbitals, since the slab has under a quarter of that cell's gap. So its figures are unreliable, and none is given as a value.", "The slab is bare and stoichiometric. A learned potential (PET-OMat, with Tb for Gd) chose its cut and starting positions, from which r²SCAN+U relaxed it.", "The remaining notes are on the crystal's structure and ground state.", "The lowest calculated mixture of competing phases rests on the fitted energy of Mo, with which that metal's compounds are usually off by 0.1 eV for each of its atoms, and seldom by over 0.3. Alloys and other metal-rich compounds of Mo are left out in r²SCAN+U, and one of them might lower the mixture.", "In its magnetic order, a distortion shifts atoms by up to 0.04 Å, which is averaged out in the structure that is given.", "A U works against bonds between atoms of Mo or W, and favours moments in their place. In this crystal, atoms of Mo or W have moments, and their polyhedra share edges or faces. Not all such neighbours really bond. But if these do, their moments, their couplings and the gap may be false, and a form with shorter bonds may be more stable. An oxide may also seem much more stable than it is: of 36 with such moments, the U lowered the energy above the hull in 28, and by over 100 meV per atom in 11."], "on_the_method": {"known_error": "None applies, since it gives no value."}}, "run_times": {"this_property": ["The learned potential PET-OMat, first guess at the structure, which DFT may not use (76 atoms): 20 s on 4 vCPUs (AMD EPYC).", "The learned potential PET-OMat, screening and relaxations of candidate slabs, 5 runs: from 8 s (at most 96 atoms) to 10 min (at most 195 atoms, 6 faces) on 16 vCPUs, summing to 20 min.", "r²SCAN+U relaxation in a fixed cell, 8 runs (spin-polarised): from 3.2 min (76 atoms, 16 k-points, 7 steps) to 46 min (152 atoms, 3 k-points, cell with vacuum, 22 steps) on 16 vCPUs, summing to 96 min.", "r²SCAN+U relaxation in a fixed cell, 2 runs (spin-polarised, cell with vacuum): 20 min (152 atoms, 12 k-points, 8 steps) and 65 min (228 atoms, 8 k-points, 11 steps) on 32 vCPUs (Intel Xeon).", "r²SCAN+U single point, 12 runs (spin-polarised): from 37 s (76 atoms, 6 k-points, cell with vacuum) to 18 min (152 atoms, 15 k-points, cell with vacuum) on 16 vCPUs, summing to 75 min.", "r²SCAN+U single point (228 atoms, 10 k-points, spin-polarised, cell with vacuum): 17 min on 32 vCPUs (AMD EPYC).", "r²SCAN+U single point with band energies, 3 runs (spin-polarised): from 61 s (76 atoms, 6 k-points, bands at 1 k-point) to 18 min (152 atoms, 15 k-points, bands at 22 k-points, cell with vacuum) on 16 vCPUs, summing to 20 min.", "r²SCAN+U single point with band energies (228 atoms, 10 k-points, bands at 14 k-points, spin-polarised, cell with vacuum): 47 min on 32 vCPUs (Intel Xeon).", "HSE06 single point with band energies (76 atoms, 6 k-points, bands at 2 k-points, spin-polarised): 5.6 min on 32 vCPUs (AMD EPYC).", "PBEsol+U single point, 2 runs (76 atoms, 4 k-points, spin-polarised): 28 to 33 s each on 16 vCPUs (AMD EPYC).", "PBEsol+U search for the lowest filling of the orbitals (76 atoms, 4 k-points, spin-polarised, light settings): 7.3 min on 16 vCPUs (AMD EPYC).", "HSE06 single point with band energies (76 atoms, 6 k-points, bands at 2 k-points, spin-polarised): 57 min on 32 vCPUs (AMD EPYC).", "HSE06 single point (76 atoms, 6 k-points, spin-polarised, cell with vacuum): 14 h on 32 vCPUs (Intel Xeon).", "HSE06 single point, with its SCF unconverged, 2 runs (152 atoms, 3 k-points, spin-polarised, cell with vacuum): 3.7 to 5.6 h each on 32 vCPUs (Intel Xeon).", "Together these used 927 vCPU-hours.", "These runs were for 3 cuts of its faces together."]}}